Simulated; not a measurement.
{"formula": "C10H10N4", "space_group": "P-1", "property": "Bader charges", "method": {"name": "r²SCAN+rVV10, with Bader's analysis of the density", "program": "our DFT code", "known_error": "In our tests on over 100 crystals, our DFT code's and VASP's mean charges of an element differed by 0.01 e in the median, and by about 0.3 e at most, in perchlorates, where our DFT code's match a calculation with all the electrons."}, "notes": ["Sites are numbered by element in the order of the structure's list, and are given only where an element's atoms differ by 0.05 e or more.", "A Bader charge is not an oxidation state: in a salt it's usually smaller, and in an alloy it also counts how the atoms share the space.", "Our own script averages the atoms' charges, and gives any maximum of the density on a bond between two like atoms of a non-metal or metalloid to those atoms.", "The remaining notes are on the crystal's structure and ground state.", "In a crystal of molecules, the gap in r²SCAN+rVV10 was typically 35 to 45% narrower than by G₀W₀ in our tests."], "structure": {"cell": {"a": 3.783, "b": 5.845, "c": 9.887, "alpha": 102.71, "beta": 90.64, "gamma": 94.36}, "sites": [["C", "2i", -0.0094, 0.4216, 0.3035], ["C", "2i", 0.0574, 0.4563, 0.5603], ["C", "2i", 0.2507, 0.2906, 0.7816], ["C", "2i", 0.3035, 0.1714, 0.6452], ["C", "2i", 0.3586, 0.1965, 0.9028], ["H", "2i", 0.1116, 0.2552, 0.284], ["H", "2i", 0.1507, 0.2125, 0.9793], ["H", "2i", 0.4194, 0.0131, 0.871], ["H", "2i", 0.4286, 0.0061, 0.6241], ["H", "2i", 0.4065, 0.6999, 0.0444], ["N", "2i", 0.1056, 0.4976, 0.8057], ["N", "2i", 0.2112, 0.2533, 0.5361]], "relaxed_in": "r²SCAN+rVV10", "starting_structure": "a measured one from the Crystallography Open Database"}, "values": {"mean_charges_e": {"C": 0.44, "H": 0.07, "N": -1.28}, "charges_of_unlike_sites_e": {"C1": 0.58, "C2": 0.57, "C3": 0.55, "C4": 0.56, "C5": -0.04, "H1": 0.08, "H2": 0.06, "H3": 0.02, "H4": 0.09, "H5": 0.08}, "mean_basin_volumes_Å3": {"C": 8.9, "H": 6.3, "N": 15.0}}, "ground_state": {"method": "r²SCAN+rVV10", "program": "our DFT code", "energy_above_hull_meV_per_atom": 209, "magnetic_order": "none"}, "notes_on_the_results": {"notes": ["The remaining notes are on the crystal's structure and ground state.", "Its volume ends 8% smaller than in the measured structure from which it began. The calculation leaves out thermal and zero-point expansion."]}, "run_times": {"this_property": ["Our DFT code, r²SCAN+rVV10 single point with Bader charges (24 atoms, 210 k-points): 12 s on 16 vCPUs (AMD EPYC)."]}}